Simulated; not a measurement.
{"formula": "CsAuCl3", "space_group": "I4/mmm", "property": "electric field gradients and quadrupole couplings", "method": {"name": "r²SCAN+rVV10", "program": "dft", "known_error": "These runs use's own PAW data, which differ from the ground state's."}, "notes": ["The gradients are for atoms at rest. Vzz is the tensor's principal value of largest size. A coupling is the size of eQVzz/h, for the isotope's tabulated quadrupole moment Q (Stone, IAEA, INDC(NDS)-0833, 2021). A site's number counts its element's sites in the structure's order.", "Spin–orbit coupling is left out, which can move the gradients at and beside Au. In our tests it moved some heavy elements' by next to nothing, and Bi's in Bi₂Se₃ by over half."], "caution": "The crystal's structure or ground state is in some doubt; see the notes after the results.", "values": {"sites": {"Cs": {"Vzz_1e21_V_per_m2": 0.49, "asymmetry": 0.0, "isotope": "133Cs", "quadrupole_coupling_size_MHz": 0.041, "highest_NQR_line_MHz": 0.009}, "Au1": {"Vzz_1e21_V_per_m2": -32.7, "asymmetry": 0.0, "Vzz_axis": "along c (towards a neighbouring Cl)", "isotope": "197Au", "quadrupole_coupling_size_MHz": 432, "highest_NQR_line_MHz": 216}, "Au2": {"Vzz_1e21_V_per_m2": 2.8, "asymmetry": 0.0, "Vzz_axis": "along c", "isotope": "197Au", "quadrupole_coupling_size_MHz": 37.0, "highest_NQR_line_MHz": 18.5}, "Cl1": {"Vzz_1e21_V_per_m2": 19.0, "asymmetry": 0.0, "isotope": "35Cl", "quadrupole_coupling_size_MHz": 37.4, "highest_NQR_line_MHz": 18.7}, "Cl2": {"Vzz_1e21_V_per_m2": 26.6, "asymmetry": 0.06, "isotope": "35Cl", "quadrupole_coupling_size_MHz": 52.6, "highest_NQR_line_MHz": 26.3}}}, "structure": {"cell": {"a": 7.342, "c": 10.799}, "sites": [["Cs", "4d", 0, 0.5, 0.25], ["Au", "2a", 0, 0, 0], ["Au", "2b", 0, 0, 0.5], ["Cl", "4e", 0, 0, 0.2143], ["Cl", "8h", 0.2744, 0.2744, 0]], "relaxed_in": "r²SCAN+rVV10", "starting_structure": "a measured one from the Crystallography Open Database"}, "ground_state": {"method": "r²SCAN+rVV10", "program": "dft", "energy_above_hull_meV_per_atom": 0, "magnetic_order": "none"}, "notes_on_the_results": {"notes": ["By Löwdin's projections in the DFT code, Au1's d orbitals hold 9.58 electrons, and dxy + dx²−y² − (dxz + dyz)/2 − dz² is +0.23, with z along the axis of Vzz; Au2's d orbitals hold 9.34 electrons, and dxy + dx²−y² − (dxz + dyz)/2 − dz² is −0.49, with z along the axis of Vzz. These counts move charge from anions to cations, so they compare only between sites with like neighbours, and to about 0.03 electron. A positive imbalance makes Vzz more positive, but uneven p orbitals, which aren't counted, often outweigh it.", "The gradient at Au1 and Au2 is less sure than the known error says. Those of linear gold(I) were 11 to 38% too small, and those of square-planar gold(III) up to 1.9 mm/s off, most of all where the measured one is near zero.", "The remaining notes are on the crystal's structure and ground state.", "In our tests on compounds of Rh, Ir, Pd, Pt or Au with oxygen or a halogen, so narrow a gap in r²SCAN+rVV10 was typically 45 to 65% narrower than HSE06's, which may itself be too wide."]}, "run_times": {"this_property": ["r²SCAN+rVV10 single point with electric field gradients (10 atoms, 5×5×5 k-mesh): 14 s on 4 vCPUs (Intel Xeon).", "r²SCAN+rVV10 single point (10 atoms, 5×5×5 k-mesh): 20 s on 4 vCPUs (AMD EPYC).", "Together these used 2.3 vCPU-minutes."]}}